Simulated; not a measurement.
{"step": "HF* → F* + H*", "face": "Mo₃Si(110)", "about": "Part of a network of reactions for the thermal atomic layer deposition of Mo3Si on itself. The slab was cut from the crystal at rev-vdW-DF2's lattice (a = 4.891 Å), and is 6.7 Å thick, with its lowest 44% of atoms held and Si outermost. In rev-vdW-DF2 it had the lowest surface energy of 15 endings of 5 low-index faces that aren't polar, each in its smallest cell, at chemical potentials midway between those of the film's equilibria with its two neighbouring solids. In rev-vdW-DF2's tests of this slab with Cl, CO and an adatom, a finer k-mesh than the energies' moved an energy of adsorption by up to 0.008 eV (0.5%), a wider cell (where the site was the same) by 0.005 eV (0.3%), and more held layers by 0.05 eV (3.1%), where the percentages are of those energies' mean size.", "method": "Plane-wave PAW DFT in our DFT code. rev-vdW-DF2 made the structures and vibrations, from starts that learned potentials proposed, and r²SCAN+rVV10, optB88-vdW and RPBE are single points on those structures. optB88-vdW is close kin to rev-vdW-DF2, so their agreement shows little, and RPBE has no dispersion, so it binds large fragments too weakly. A star marks what is adsorbed. Each fragment is alone in its cell on a clean face, where a film that grows is crowded and rough. Energies are electronic, with no zero-point energy unless they say so. The slab is Mo48Si24, with its lowest 32 atoms held, in a cell of 1.35 nm² by 22.5 Å, with a dipole correction. Its k-mesh is 2×2 shifted for structures and 3×3 shifted for energies, which are extrapolated from a Gaussian smearing of 0.2 eV. Each energy had a search for lower electronic states. rev-vdW-DF2's also tested for a magnet, and the other methods have spin only where it found one. Wavenumbers are with the slab held still, so by the reduced mass the stretch of a bond to one of its atoms is too low, by up to about half where that atom is much the lighter. Reactants and products are each at their lowest found, and apart, from runs that aren't among those timed here. Free molecules and solids were relaxed in rev-vdW-DF2 too, in cells and meshes of their own, and each method has one cutoff for them and the slab. Atoms count as bonded within 1.22 times the sum of their covalent radii plus 0.1 Å, and hollows of different stacking aren't told apart.", "search": "The learned potential PET-MAD began 18 scans and 40 guesses with the bonds half made, and refined the lowest, which it also tried at 24 other places. Another learned potential climbed from 32 copies of the lowest tops. DFT tried 3 of the lowest paths, and a lower one may exist. Moves between sites and conformers are taken to be faster than the step. One calculator jumped between all these structures, which is the likely cause of any warning on its trajectory's energy.", "known_errors": ["Against 15 barriers of small molecules on Ru, Rh, Ir and NiAl, derived from measurements (three are those of functionals that match molecular beams, one of them RPBE), the mean absolute error was 0.41 eV (46% of the mean size) in rev-vdW-DF2, 0.50 (55%) in r²SCAN+rVV10, 0.35 (39%) in optB88-vdW and 0.16 (18%) in RPBE. On average rev-vdW-DF2 put the 7 from the gas 0.56 eV (77%) too low, the 5 splittings on the surface 0.29 eV (31%) too low and the 3 recombinations 0.28 eV (22%) too high. In rev-vdW-DF2, 29 differences between them of over 0.2 eV (0.87 on average) were 58% off, and 86% had the right sign. So rev-vdW-DF2 missed our pass mark (0.2 eV and 25%, with differences under 50% off and 85% right in sign). RPBE met it. Trends between faces are barely tested. No measured case had a halogen, a precursor or a large ligand, or was on Mo or a silicide.", "A random 162 steps were searched again on PET-MAD alone, about three times as hard and from another seed. In rev-vdW-DF2 its top was over 0.1 eV lower (about 14% of a typical barrier) in 24, and that much higher in 11. Only 10 of the lower ones were converged saddles that lead to the products, and those were at most 0.5 eV lower.", "As a test of the program alone, VASP made r²SCAN+rVV10 single points on the same structures for 1099 steps of smaller fragments without spin. Its barriers differed from our DFT code's by a mean 0.004 eV (0.6% of their mean size), and by at most 0.03."], "outcome": "The top is a saddle that was converged on DFT's forces, with a negative curvature along its mode. DFT relaxations from its two sides gave the structures before and after it. Those could stop at 0.05 eV/Å, so either may be a shelf and no true minimum.", "top_above_the_reactants_eV": {"rev-vdW-DF2": 0.36, "r²SCAN+rVV10": 0.4, "optB88-vdW": 0.35, "RPBE": 0.49, "range": "0.14 eV, 35% of their mean size (0.05 eV without RPBE)"}, "top_above_the_free_molecule_eV": {"rev-vdW-DF2": 0.12, "r²SCAN+rVV10": 0.09, "optB88-vdW": 0.1, "RPBE": 0.48, "range": "0.39 eV, 197% of their mean size (0.03 eV without RPBE)", "signs": "agree"}, "reaction_energy_eV": {"rev-vdW-DF2": -1.04, "r²SCAN+rVV10": -1.08, "optB88-vdW": -1.06, "RPBE": -0.93, "range": "0.15 eV, 15% of their mean size (0.04 eV without RPBE)", "signs": "agree"}, "rates": {"about": "By transition-state theory, at kT/h over the highest in free energy of the top and the two sides, with no tunnelling, diffusion or count of equivalent paths. Where two fragments meet, a constant is per site, and is to be multiplied by both coverages. The adsorbate's atoms vibrate harmonically on a rigid slab, with imaginary modes and those under 50 cm⁻¹ raised to that, which understates the entropy of what is loosely bound.", "°C": [200, 300, 400], "forward": {"rev-vdW-DF2_zero_point_change_to_the_top_eV": -0.14, "rev-vdW-DF2_prefactor_over_the_top_at_300_°C_per_s": "3.8e+11", "log10_rate_constant_per_s": {"rev-vdW-DF2": [9.2, 9.6, 9.9], "r²SCAN+rVV10": [8.7, 9.2, 9.6], "optB88-vdW": [9.3, 9.7, 10.0], "RPBE": [7.8, 8.5, 8.9], "range": [1.5, 1.2, 1.1], "range_without_RPBE": [0.6, 0.5, 0.4]}}, "backward": {"rev-vdW-DF2_zero_point_change_to_the_top_eV": -0.1, "rev-vdW-DF2_prefactor_over_the_top_at_300_°C_per_s": "8.9e+12", "log10_rate_constant_per_s": {"rev-vdW-DF2": [-1.0, 1.5, 3.3], "r²SCAN+rVV10": [-1.9, 0.8, 2.7], "optB88-vdW": [-1.1, 1.5, 3.2], "RPBE": [-1.2, 1.3, 3.1], "range": [0.9, 0.7, 0.6], "range_without_RPBE": [0.9, 0.7, 0.6]}}, "from_the_gas": {"about": "Of an ideal gas that is trapped at every collision, and then either leaves or takes this step, on 15 sites a nm².", "collisions_per_site_and_s_at_10_Pa": [18000.0, 16000.0, 15000.0], "log10_chance_per_collision": {"rev-vdW-DF2": [-2.5, -2.5, -2.4], "r²SCAN+rVV10": [-2.3, -2.3, -2.2], "optB88-vdW": [-2.3, -2.3, -2.2], "RPBE": [-6.4, -5.6, -5.1], "range": [4.1, 3.3, 2.9], "range_without_RPBE": [0.2, 0.2, 0.2]}}}, "in_rev-vdW-DF2": {"apart": {"HF*": "no bond to the slab", "F*": "F to 1 Si", "H*": "H to 3 Mo"}, "along_the_path": {"before": {"eV_against_the_top_on_the_structures_mesh": -0.35, "parting_F1–H2_Å": 0.96, "bonded": "no bond to the slab"}, "top": {"eV_against_the_top_on_the_structures_mesh": 0.0, "parting_F1–H2_Å": 1.3, "bonded": "F to 1 Mo; H to 1 Mo and 1 Si"}, "after": {"eV_against_the_top_on_the_structures_mesh": -0.65, "parting_F1–H2_Å": 2.36, "bonded": "F to 1 Mo; H to 2 Mo and 1 Si"}}, "at_the_top": {"bonds_to_the_slab_Å": {"F1–Mo(s)": [2.16], "H2–Si(s)": [1.74], "H2–Mo(s)": [2.13]}, "bader_charge_e": -0.6, "bader_charges_e": {"F1": -0.67, "H2": 0.06}, "work_function_eV": {"clean": 4.7, "with_it": 4.96}, "d_band_centre_of_the_bonded_atoms_when_clean_eV": -0.28, "largest_move_of_a_slab_atom_Å": 0.13, "wavenumbers_cm-1": "932i 110 255 399 563 896", "structure_Å": "F1 0.00 0.00 1.67; H2 1.12 -0.45 1.19; Mo(s) -0.16 -0.09 -0.48; Si(s) 2.29 -1.00 0.03"}}, "notes": ["No barrier was sought between the gas and its adsorbed state."], "run_times": ["a search for a fragment's poses with the learned potential PET-MAD (74 atoms): 252 s on 16 vCPUs (AMD EPYC).", "a search for a step's saddles with the learned potential PET-MAD (74 atoms): 915 s on 16 vCPUs (AMD EPYC).", "rev-vdW-DF2 search for a saddle and its ends in our DFT code, with the learned potential PET-MAD choosing the steps, 2 runs (74 atoms): 528 to 750 s each on 16 vCPUs (AMD EPYC).", "rev-vdW-DF2 relaxation of a slab in our DFT code (72 atoms): 31 s on 16 vCPUs (AMD EPYC).", "rev-vdW-DF2 single point on a slab in our DFT code, with a search for lower electronic states, 3 runs (72 to 74 atoms): 19 to 379 s each on 16 vCPUs (AMD EPYC).", "r²SCAN+rVV10 single point on a slab in our DFT code, with a search for lower electronic states, 2 runs (72 to 74 atoms): 95 to 188 s each on 16 vCPUs (AMD EPYC).", "optB88-vdW single point on a slab in our DFT code, with a search for lower electronic states, 2 runs (72 to 74 atoms): 30 to 68 s each on 16 vCPUs (AMD EPYC).", "RPBE single point on a slab in our DFT code, with a search for lower electronic states, 2 runs (72 to 74 atoms): 39 to 48 s each on 16 vCPUs (AMD EPYC).", "searches for saddles and their ends with a learned potential, and not DFT (74 atoms): 19 s on one shared H100.", "rev-vdW-DF2 force constants of an adsorbate by finite differences in our DFT code (74 atoms): 194 s on 16 vCPUs (AMD EPYC)."]}